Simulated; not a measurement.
{"film": "Mo3Si", "face": "Mo₃Si(110)", "precursor": "MoF5", "co_reactants": ["SiH3Cl"], "about": "A calculated cycle of thermal atomic layer deposition (ALD), in growth on one face of the film itself, so it says nothing of nucleation on another material. Its values are calculated, and use a measurement only where they say so. The precursor and the process may never have been tried, and volatility wasn't calculated. * marks an adsorbed species, (g) a gas and (s) a solid. Formulas show which atoms are joined, and no multiple bonds.", "caveat": "In rev-vdW-DF2's tests of this slab with Cl, CO and an adatom, a finer k-mesh than the energies' moved an energy of adsorption by up to 0.008 eV (0.5%), a wider cell (where the site was the same) by 0.005 eV (0.3%), and more held layers by 0.05 eV (3.1%), where the percentages are of those energies' mean size.", "series": ["Thermal ALD on Mo₃Si(110) with SiH3Cl, in which the metal's precursor changes", "Thermal ALD on Mo₃Si(110) from MoF5, in which the co-reactant changes", "Thermal ALD from MoF5 and SiH3Cl, in which the film or its face changes"], "conditions": "MoF5 at 10 Pa for 2 s, then SiH3Cl at 100 Pa for 10 s, each followed by 5 s in vacuum. Single MoF5 units are in equilibrium with larger molecules, which are taken to land as such units with no barrier.", "method": {"slab": "The slab was cut from the crystal at rev-vdW-DF2's lattice (a = 4.891 Å), and is 6.7 Å thick, with its lowest 44% of atoms held and Si outermost. In rev-vdW-DF2 it had the lowest surface energy of 15 endings of 5 low-index faces that aren't polar, each in its smallest cell, at chemical potentials midway between those of the film's equilibria with its two neighbouring solids.", "dft": "Plane-wave PAW DFT in our DFT code. Each adsorbed fragment and each step was calculated alone on a slab about 11 to 14 Å wide. Learned potentials proposed poses and paths, and rev-vdW-DF2 gave the structures and the adsorbates' harmonic vibrations. r²SCAN+rVV10, optB88-vdW and RPBE are single points on those. optB88-vdW is close kin to rev-vdW-DF2, so their agreement shows little. RPBE has no dispersion, and can leave a molecule unbound on those structures, which acts as a false barrier to its landing, so its kinetics means little for bulky precursors.", "network": "The steps were listed by rule: the loss of each ligand, the scissions of small fragments, chosen transfers of H and of ligands, and the ways to volatile products. A step outside that list may be faster. A metal complex or silane that any of our cycles doses is taken only in the pose in which it lands, even where a step makes it on the face. Some have a form that is lower by 0.2 to about 2 eV, so such a step can be far too slow.", "rates": "Harmonic transition-state theory, on the adsorbates' own modes less a saddle's lowest, with those under 50 cm⁻¹ raised to that, and ideal gases with their full entropy. There's no tunnelling, and equivalent paths count once. Diffusion and a molecule's landing in its adsorbed state are assumed to have no barrier. An atom joins or leaves a solid, with no barrier, as a bare adatom. On a flat face a lone one usually lies well above the solid, so the last ligand may leave more easily at a real step or island. A metal atom can also do so with one of the face's O, as at a kink, and in a further run with one halogen. Either can give etching, which may or may not be real. Where DFT's layers of a compound film's own elements, or of Al or Zn, gather into islands, atoms also pass straight between those and the solids, which can speed etching as well as growth, though a step's values are a lone adatom's. Other atoms first have to leave theirs.", "simulation": "Our own mean-field rate equations, with 15 sites a nm² and nothing fitted to measurements, ran from the clean face for up to 100 cycles. Residues can go on building up for thousands, so even a growth that isn't marked as still changing may later fall, or stop. By-products never return, one with a metal, Si or B but no C or H leaves no faster than its vapour pressure in that functional allows (where it isn't also a reactant, and the calculated solids and 100 Pa of O2 can make it up; RPBE's is often many powers of ten above the others', and can give false etching), and the face keeps its structure. In a cycle, residues stay on top and block the face, and a solid that their chemical potentials favour is only noted. The precursor was also run by itself, on the steps that all its cycles on this face share, and once more with its metal's carbides, nitrides, oxides and phosphides free to grow and one atomic layer of the film within reach. Any carbon of its own can also become graphite, with no barrier, in a third such run, and in no other. In those three its own O, and its N except on a nitride, are crowded as its other fragments are. No other solid has a surface of its own, so the model can miss the growth of an oxide that ends a real window. The cycles ended sooner only where they repeated exactly, or were very slow to integrate. Any others are marked as still changing if their deposit varied by over 5% plus 0.005 atoms a nm² in the last 30, unless they swing. A swing's mean can depend on the time steps. The metal and each calculated compound of the film's two elements can grow, with no barrier to nucleation or to mixing, though a bare metal atom reaches a compound only through its pure solid, and one atomic layer of the earlier film can react in each cycle, or in the whole of a reactant's run by itself. Many windows rest on that depth. Si or B that nothing takes up stays adsorbed, so its dose limits itself by assumption. Bare foreign adatoms that are under 1e-20 a site name no solid, unless the face also holds islands of them, or bare carbon chains.", "crowding": "A fragment's binding weakens as in DFT's layers of it, or of one with the same two or more atoms other than H, and steeply beyond the densest, which a small cell can make too sharp for a large ligand. Any other, and NH3, is raised by the layer's spreading pressure times its van der Waals footprint, and if it's volatile by at most its binding. Any attraction in DFT's layers is left out, unless single atoms gather into islands. A gas with a calculated vapour pressure counts as volatile above 1e-4 Pa, a sharp switch that can itself start or stop the growth. Only this cycle's own layers lend their curves, so another cycle on this face may crowd the same fragment differently. A molecule that may lie on top of the layer takes almost no room, so one that evaporates slowly can pile up past a layer. A metal complex's saddle is raised as its reactants are, and any other by the mean of its two sides. There are no hydrogen bonds between unlike species, so NH3 and H2O are hindered too much. In 5678 of our rev-vdW-DF2 calculations of a fragment or a saddle in a layer of another, made after this rule was chosen, the mean rise was 0.52 eV, and 0.80 eV by this rule, whose mean error was 0.50 eV (77% of the rises' mean size). 40% of those layers were of O, CO, Cl or F, and 75% on pure metals. A full layer can jam, since a step's products need their whole size in it, which can give a false lack of growth. Growth can be very sensitive to those sizes: making one residue 7% smaller cut one cycle's a hundredfold, and giving fragments that differ only in H their own sizes, in place of one, moved some onsets by over 200 K, in several functionals alike. The model also assumes that H crowds only H, that bare metal atoms crowd only each other, that a co-reactant's own O, N, halogen, Si, B, Al or Zn species crowd only each other (but for O beside a halide or oxide precursor), and that all the rest crowd each other. In DFT's layers those groups do crowd each other. The assumption stands in for a real layer's defects and for reactions on top of it, so the groups' amounts can add up to more than a real face holds. One further run has a single group."}, "checks_against_measurements": ["This model missed our pass mark against published processes (70% of each outcome right, and temperatures within 50 K, better than guessing their median and 75% in order). So did an earlier version, whose cases guided its changes. It ran at its own doses, on flat faces, and is fitted to no case, but wasn't built blind to any. Growth counted, self-limited or not, at any temperature that the paper tried, unless one foreign solid stayed favoured. The figures are rev-vdW-DF2's. Its new cases are too few for a pass. Of 6 processes that grew the metal, it grew it in 3, but all of those are just old cases with one more dose. In 6 that grew an oxide or a nitride, it grew no metal, but nothing else either. For 7 precursors, its temperatures of decomposition were a mean 219 K from the published ones (42% of the absolute temperature; +162 K with its sign), or 120 K (23%; +40 K) if their carbon can become graphite, against 85 K for guessing their median. Many of the published ones are only upper bounds, and one is disputed. On the old cases, which are no test of the changes, it grew the metal in 19 of the 24 that did (RPBE in 4, and rev-vdW-DF2 in 2 if every adsorbate crowds every other), and wrongly in 3 of the 11 that didn't. It was off by 78 K (16%; +58 K) in 18 lowest reported temperatures of growth, against 47 K for guessing, and by 267 K (50%; +255 K) in 8 of decomposition, or 126 K (24%; +37 K) with graphite, against 86 K. Temperatures outside 50 to 650 °C count as those ends, and without graphite 9 of the 15 precursors didn't decompose below 650 °C. Most of the processes that grew the metal burn the ligands of Ru, Rh or Ir, and none confirms the model's growth from a chloride, or of a silicide or an aluminide.", "Against the tabulated enthalpies of 26 whole reactions of 12 precursors (halides, carbonyls and RuO₄), for each molecule of precursor, the mean absolute error was 1.57 eV (47% of the mean size) in rev-vdW-DF2, 1.59 (47%) in r²SCAN+rVV10, 1.94 (57%) in optB88-vdW and 1.76 (52%) in RPBE. Every one was too far uphill in every method, so the methods' spread doesn't show this error. VASP repeated three of them in all but RPBE, and was a further 0.05 to 0.36 eV uphill (2% to 13% of the error). In rev-vdW-DF2, 93 differences between them of over 0.3 eV (5.1 on average) were 15% off, and 95% had the right sign. So rev-vdW-DF2 missed our pass mark (0.5 eV and 15%). For 3 that burn two precursors' ligands, the mean absolute error was 5.53 eV (8.9% of the mean size) in rev-vdW-DF2, 4.46 (7.1%) in r²SCAN+rVV10, 5.67 (9.1%) in optB88-vdW and 4.88 (7.8%) in RPBE. So rev-vdW-DF2 missed our pass mark (the same).", "Against 15 barriers of small molecules on Ru, Rh, Ir and NiAl, derived from measurements (three are those of functionals that match molecular beams, one of them RPBE), the mean absolute error was 0.41 eV (46% of the mean size) in rev-vdW-DF2, 0.50 (55%) in r²SCAN+rVV10, 0.35 (39%) in optB88-vdW and 0.16 (18%) in RPBE. On average rev-vdW-DF2 put the 7 from the gas 0.56 eV (77%) too low, the 5 splittings on the surface 0.29 eV (31%) too low and the 3 recombinations 0.28 eV (22%) too high. In rev-vdW-DF2, 29 differences between them of over 0.2 eV (0.87 on average) were 58% off, and 86% had the right sign. So rev-vdW-DF2 missed our pass mark (0.2 eV and 25%, with differences under 50% off and 85% right in sign). RPBE met it. Trends between faces are barely tested. No measured case had a halogen, a precursor or a large ligand, or was on Mo or a silicide.", "Against 9 binding energies of H, O and small molecules on Ru, Rh and Ir, derived from measurements, the mean absolute error was 0.33 eV (29% of the mean size) in rev-vdW-DF2, 0.49 (43%) in r²SCAN+rVV10, 0.33 (29%) in optB88-vdW and 0.29 (25%) in RPBE. In rev-vdW-DF2, all of them were too strong. RPBE's error is mostly that of NH₃ and two alkanes, which it binds too weakly or not at all. In rev-vdW-DF2, 7 differences between them of over 0.2 eV (0.61 on average) were 25% off, and 100% had the right sign. So rev-vdW-DF2 missed our pass mark (0.2 eV and 25%, with differences under 50% off and 85% right in sign). Trends between faces are barely tested. No measured case had a halogen, a precursor or a large ligand, or was on Mo or a compound."], "this_network": {"fragments": 50, "steps": {"with a saddle": 63, "with no saddle on their lowest proposed path": 3, "with an estimated top": 2, "dropped, since a fragment of theirs falls apart by itself": 2}, "layers": 9}, "how_steps_are_given": "Each functional's list is the reaction energy and the barrier (electronic, in eV), and log10 of the rate constant per second at 200, 300 and 400 °C. All are for the bare face, and count from reactants that lie apart, so crowding changes them. A rate is the constant times each reactant's coverage, and a landing's is for one site at its dose's pressure. The bonds and the prefactor are rev-vdW-DF2's, and the prefactor goes with the electronic barrier at 300 °C. The lists of fastest steps rank only scissions, chosen transfers and desorption, and not additions or most other reverse steps, which may be faster.", "cycle": {"simulation": "rev-vdW-DF2's at 250 °C", "outcome": "self-limited growth, off the film's composition; a dose converts or removes nearly all of the main solid within reach, so the amounts may depend on that assumed depth", "its last cycle's balance for each Mo atom, to two figures, without traces but with side reactions, which an endless supply of gas can make huge": "4.8 MoF5(g) + 7.8 SiH3Cl(g) → MoSi2(s) + 3.8 MoF4(g) + 0.29 SiCl4(g) + 0.13 SiCl3F(g) + 0.12 SiCl2F2(g) + 1.5 SiF4(g) + 0.58 SiHCl3(g) + 0.33 SiHF3(g) + 0.64 SiH2Cl2(g) + 1.5 SiCl2(g) + 0.75 SiF2(g) + 11 H2(g)", "doubt": "For its gases to leave at 250 °C, the model's crowding has to weaken their binding: MoF4's by at least 1.3 eV. On a real face they may stay, or react in another way.", "route": "One closed route along that cycle's net flows, for one unit of MoSi2. Others run beside it, so its net reaction needn't be the balance.", "net": {"reaction": "MoF5(g) + 13/2 SiH3Cl(g) → MoSi2(s) + 5/4 SiF4(g) + 13/4 SiCl2(g) + 39/4 H2(g)", "electronic energy, and free energy at 200, 300 and 400 °C with each gas at 1 bar, in eV": {"rev-vdW-DF2": [-3.36, -7.15, -7.85, -8.56], "r²SCAN+rVV10": [-2.5, -6.29, -6.98, -7.69], "optB88-vdW": [-2.75, -6.54, -7.23, -7.94], "RPBE": [-2.35, -6.14, -6.84, -7.55]}, "agreement": "The functionals agree on the sign at 300 °C, where they differ by up to 1.01 eV, or 14% of its mean size.", "by_other_methods": {"about": "Enthalpy at 298 K, partly from measurement. The gases and the solid's free atoms are in each method, in Gaussians, with rev-vdW-DF2's vibrations. The atoms condense by their elements' measured enthalpies of sublimation (CRC Handbook, 2000), and a compound forms from its elements in rev-vdW-DF2. It has no spin–orbit coupling, whose lowering of a heavy atom would put deposition further downhill. No rate or simulation uses it. Against the tabulated enthalpies of 12 reductions of gaseous halides and oxides by H₂, the mean absolute error was 0.46 eV (20% of the mean size) in ωB97M-V, 0.55 (23%) in ωB97M(2) and 0.35 (15%) in CCSD(T). So ωB97M-V missed our pass mark (0.5 eV and 15%). On the 26 reactions by which the slabs' methods were checked, the mean absolute error was 0.72 eV (21% of the mean size) in ωB97M-V, 0.85 (25%) in ωB97M(2) and 0.32 (9.4%) in CCSD(T). On the 3 that burn ligands, the mean absolute error was 1.68 eV (2.7% of the mean size) in ωB97M-V, 1.68 (2.7%) in ωB97M(2) and 0.32 (2.1%) in CCSD(T) (on the 1 that gave a value). No scored case had Rh or Ir.", "enthalpy_at_25_°C_eV": {"CCSD(T)": -5.17, "ωB97M-V": -4.58, "ωB97M(2)": -4.17}}}, "doses": [{"dose": "MoF5", "sum": "MoF5(g) + 5/4 Si* → Mo(s) + 5/4 SiF4(g)", "steps": [{"step": "MoF5(g) → MoF5*", "rev-vdW-DF2": [-2.89, 0.0, 3.8, 3.7, 3.7], "r²SCAN+rVV10": [-3.13, 0.0, 3.6, 3.7, 3.7], "optB88-vdW": [-2.91, 0.0, 3.8, 3.7, 3.7], "RPBE": [-1.48, 0.0, 3.8, 3.7, 3.7]}, {"step": "MoF5* → MoF4* + F*", "note": "In DFT further bonds parted beyond its top.", "rev-vdW-DF2": [-0.73, 0.21, 11.0, 11.4, 11.7], "r²SCAN+rVV10": [-0.6, 0.23, 10.7, 11.2, 11.5], "optB88-vdW": [-0.73, 0.21, 10.9, 11.3, 11.6], "RPBE": [-0.98, 0.12, 12.0, 12.2, 12.3], "bonds_at_the_saddle": "Mo–F 2.96 Å", "log10_prefactor": 13.2}, {"step": "MoF4* → MoF3* + F*", "rev-vdW-DF2": [-0.45, 0.13, 11.2, 11.4, 11.6], "r²SCAN+rVV10": [-0.43, 0.14, 11.1, 11.3, 11.5], "optB88-vdW": [-0.45, 0.13, 11.2, 11.4, 11.6], "RPBE": [-0.55, 0.16, 10.8, 11.1, 11.3], "bonds_at_the_saddle": "Mo–F 3.04 Å", "log10_prefactor": 12.6}, {"step": "MoF3* → MoF2* + F*", "note": "In DFT further bonds parted beyond its top.", "rev-vdW-DF2": [-0.08, 0.08, 12.7, 12.9, 13.0], "r²SCAN+rVV10": [0.05, 0.09, 12.6, 12.8, 12.9], "optB88-vdW": [-0.08, 0.1, 12.5, 12.7, 12.8], "RPBE": [-0.26, 0.0, 13.0, 13.1, 13.1], "bonds_at_the_saddle": "Mo–F 2.54 Å", "log10_prefactor": 13.6}, {"step": "MoF2* → MoF* + F*", "rev-vdW-DF2": [-0.5, 0.07, 11.7, 11.8, 11.9], "r²SCAN+rVV10": [-0.52, 0.09, 11.5, 11.6, 11.7], "optB88-vdW": [-0.49, 0.08, 11.6, 11.8, 11.9], "RPBE": [-0.54, 0.09, 11.5, 11.6, 11.8], "bonds_at_the_saddle": "Mo–F 1.99 Å", "log10_prefactor": 12.4}, {"step": "MoF* → Mo* + F*", "rev-vdW-DF2": [0.46, 1.07, 0.5, 2.5, 3.9], "r²SCAN+rVV10": [0.5, 1.11, 0.0, 2.1, 3.6], "optB88-vdW": [0.44, 1.01, 1.1, 3.0, 4.3], "RPBE": [0.49, 1.1, 0.2, 2.3, 3.7], "bonds_at_the_saddle": "Mo–F 4.24 Å", "log10_prefactor": 11.9}, {"step": "Si* + F* → SiF*", "times": "5/4", "rev-vdW-DF2": [0.08, 0.58, 6.3, 7.4, 8.2], "r²SCAN+rVV10": [0.03, 0.66, 5.4, 6.7, 7.5], "optB88-vdW": [0.04, 0.57, 6.4, 7.5, 8.2], "RPBE": [0.02, 0.62, 5.8, 7.0, 7.8], "bonds_at_the_saddle": "F–Si 1.85 Å", "log10_prefactor": 12.5}, {"step": "SiF* + F* → SiF2*", "times": "5/4", "rev-vdW-DF2": [-0.15, 0.45, 7.6, 8.4, 9.0], "r²SCAN+rVV10": [-0.18, 0.47, 7.3, 8.2, 8.8], "optB88-vdW": [-0.2, 0.46, 7.5, 8.3, 8.9], "RPBE": [-0.13, 0.52, 6.8, 7.8, 8.4], "bonds_at_the_saddle": "F–Si 1.85 Å", "log10_prefactor": 12.3}, {"step": "SiF2* + F* → SiF3*", "times": "5/4", "rev-vdW-DF2": [-0.35, 0.08, 11.5, 11.7, 11.8], "r²SCAN+rVV10": [-0.41, 0.11, 11.2, 11.4, 11.6], "optB88-vdW": [-0.4, 0.08, 11.5, 11.6, 11.7], "RPBE": [-0.32, 0.17, 10.6, 10.9, 11.1], "bonds_at_the_saddle": "Si–F 2.72 Å", "log10_prefactor": 12.4}, {"step": "SiF3* + F* → SiF4*", "times": "5/4", "rev-vdW-DF2": [0.43, 1.08, 0.5, 2.5, 3.9], "r²SCAN+rVV10": [0.26, 1.06, 0.8, 2.7, 4.1], "optB88-vdW": [0.44, 1.1, 0.4, 2.4, 3.8], "RPBE": [0.26, 1.31, -1.9, 0.5, 2.2], "bonds_at_the_saddle": "Si–F 2.03 Å", "log10_prefactor": 12.0}, {"step": "SiF4* → SiF4(g)", "times": "5/4", "rev-vdW-DF2": [0.21, 0.21, 13.0, 13.1, 13.1], "r²SCAN+rVV10": [0.28, 0.28, 12.4, 12.7, 12.9], "optB88-vdW": [0.29, 0.29, 12.2, 12.6, 12.8], "RPBE": [-0.1, 0.0, 13.0, 13.1, 13.1], "log10_prefactor": 15.0}, {"step": "Mo* → Mo(s)", "reaction_energy_eV": {"rev-vdW-DF2": -1.19, "r²SCAN+rVV10": -1.27, "optB88-vdW": -1.19, "RPBE": -1.09}}]}, {"dose": "SiH3Cl", "sum": "Mo(s) + 13/2 SiH3Cl(g) → MoSi2(s) + 13/4 SiCl2(g) + 39/4 H2(g) + 5/4 Si*", "steps": [{"step": "SiH3Cl(g) → SiH3Cl*", "times": "13/2", "rev-vdW-DF2": [-1.57, 0.0, 5.0, 5.0, 4.9], "r²SCAN+rVV10": [-1.69, 0.0, 5.0, 5.0, 4.9], "optB88-vdW": [-1.43, 0.0, 5.0, 5.0, 4.9], "RPBE": [-0.9, 0.0, 5.0, 5.0, 4.9]}, {"step": "SiH3Cl* → SiH2Cl* + H*", "times": "13/2", "rev-vdW-DF2": [0.25, 0.25, 10.6, 11.1, 11.5], "r²SCAN+rVV10": [0.32, 0.32, 9.9, 10.6, 11.0], "optB88-vdW": [0.27, 0.27, 10.5, 11.0, 11.4], "RPBE": [0.29, 0.29, 10.2, 10.8, 11.2], "bonds_at_the_saddle": "Si–H 2.34 Å", "log10_prefactor": 13.4}, {"step": "SiH2Cl* → SiHCl* + H*", "times": "13/2", "rev-vdW-DF2": [0.09, 0.12, 12.2, 12.3, 12.5], "r²SCAN+rVV10": [0.01, 0.02, 13.0, 13.1, 13.1], "optB88-vdW": [0.2, 0.22, 11.0, 11.4, 11.7], "RPBE": [0.14, 0.14, 11.6, 11.9, 12.1], "bonds_at_the_saddle": "Si–H 2.25 Å", "log10_prefactor": 13.4}, {"step": "SiHCl* → SiCl* + H*", "times": "13/2", "rev-vdW-DF2": [0.21, 0.21, 10.8, 11.3, 11.6], "r²SCAN+rVV10": [0.2, 0.2, 11.0, 11.4, 11.7], "optB88-vdW": [0.26, 0.26, 10.3, 10.8, 11.2], "RPBE": [0.26, 0.26, 10.3, 10.8, 11.2], "bonds_at_the_saddle": "Si–H 2.40 Å", "log10_prefactor": 13.1}, {"step": "SiCl* → Cl* + Si*", "times": "13/4", "rev-vdW-DF2": [-0.14, 0.24, 10.0, 10.4, 10.7], "r²SCAN+rVV10": [-0.07, 0.36, 8.7, 9.3, 9.8], "optB88-vdW": [-0.07, 0.27, 9.6, 10.1, 10.5], "RPBE": [0.12, 0.39, 8.4, 9.1, 9.6], "bonds_at_the_saddle": "Si–Cl 2.30 Å", "log10_prefactor": 12.5}, {"step": "SiCl* + Cl* → SiCl2*", "times": "13/4", "rev-vdW-DF2": [-0.01, 0.41, 8.0, 8.8, 9.3], "r²SCAN+rVV10": [0.02, 0.48, 7.3, 8.2, 8.8], "optB88-vdW": [-0.05, 0.39, 8.2, 9.0, 9.5], "RPBE": [0.03, 0.33, 8.8, 9.5, 9.9], "bonds_at_the_saddle": "Cl–Si 2.25 Å", "log10_prefactor": 12.4}, {"step": "SiCl2* → SiCl2(g)", "times": "13/4", "rev-vdW-DF2": [2.38, 2.38, -7.2, -3.0, -0.1], "r²SCAN+rVV10": [2.67, 2.67, -10.4, -5.6, -2.3], "optB88-vdW": [2.33, 2.33, -6.7, -2.6, 0.3], "RPBE": [1.65, 1.65, 0.5, 3.3, 5.3], "log10_prefactor": 17.9}, {"step": "3 Mo(s) + Si* → Mo3Si(s)", "times": "1/3", "reaction_energy_eV": {"rev-vdW-DF2": -0.87, "r²SCAN+rVV10": -1.03, "optB88-vdW": -0.8, "RPBE": -0.95}}, {"step": "5/4 Mo3Si(s) + Si* → 3/4 Mo5Si3(s)", "times": "4/15", "reaction_energy_eV": {"rev-vdW-DF2": -0.36, "r²SCAN+rVV10": -0.43, "optB88-vdW": -0.37, "RPBE": -0.46}}, {"step": "1/7 Mo5Si3(s) + Si* → 5/7 MoSi2(s)", "times": "7/5", "reaction_energy_eV": {"rev-vdW-DF2": -0.2, "r²SCAN+rVV10": -0.25, "optB88-vdW": -0.17, "RPBE": -0.26}}, {"step": "2 H* → H2*", "times": "39/4", "rev-vdW-DF2": [-0.2, 0.04, 13.0, 13.1, 13.1], "r²SCAN+rVV10": [-0.16, 0.1, 13.0, 13.1, 13.1], "optB88-vdW": [-0.27, 0.0, 13.0, 13.1, 13.1], "RPBE": [-0.3, 0.0, 13.0, 13.1, 13.1], "bonds_at_the_saddle": "H–H 1.39 Å", "log10_prefactor": 13.4}, {"step": "H2* → H2(g)", "times": "39/4", "rev-vdW-DF2": [0.38, 0.38, 11.6, 12.2, 12.5], "r²SCAN+rVV10": [0.45, 0.45, 10.9, 11.5, 12.0], "optB88-vdW": [0.32, 0.32, 12.2, 12.6, 12.9], "RPBE": [0.16, 0.16, 13.0, 13.1, 13.1], "log10_prefactor": 15.5}]}]}, "competing_reactions": {"fastest_steps_of_each_reactant_and_ligand": {"MoF5*": [{"step": "MoF5* → MoF4* + F*", "values": "as above"}, {"step": "MoF5* + SiH3* → MoF4* + SiH3F*", "rev-vdW-DF2": [-1.02, 0.5, 7.3, 8.2, 8.9], "r²SCAN+rVV10": [-0.91, 0.54, 6.8, 7.9, 8.6], "optB88-vdW": [-1.05, 0.49, 7.3, 8.3, 8.9], "RPBE": [-1.26, 0.54, 6.8, 7.9, 8.6], "bonds_at_the_saddle": "Mo–F 2.70 Å, F–Si 2.06 Å", "log10_prefactor": 12.6}, {"step": "MoF5* + Si* → MoF4* + SiF*", "note": "Its top isn't a converged saddle, but is held where a learned potential's was.", "rev-vdW-DF2": [-0.64, 0.84, 3.8, 5.4, 6.5], "r²SCAN+rVV10": [-0.57, 1.01, 2.0, 3.9, 5.2], "optB88-vdW": [-0.69, 0.69, 5.4, 6.7, 7.6], "RPBE": [-0.96, 0.84, 3.8, 5.4, 6.5], "log10_prefactor": 12.8}, {"step": "MoF5* → MoF5(g)", "rev-vdW-DF2": [2.89, 2.89, -10.7, -5.5, -1.9], "r²SCAN+rVV10": [3.13, 3.13, -13.2, -7.6, -3.7], "optB88-vdW": [2.91, 2.91, -11.0, -5.7, -2.1], "RPBE": [1.48, 1.48, 4.3, 6.9, 8.6], "log10_prefactor": 19.9}], "SiH3Cl*": [{"step": "SiH3Cl* → SiH2Cl* + H*", "values": "as above"}, {"step": "SiH3Cl* → SiH3* + Cl*", "rev-vdW-DF2": [0.08, 0.22, 10.4, 10.8, 11.0], "r²SCAN+rVV10": [0.09, 0.23, 10.2, 10.6, 10.9], "optB88-vdW": [0.13, 0.24, 10.1, 10.6, 10.9], "RPBE": [0.23, 0.29, 9.6, 10.1, 10.5], "bonds_at_the_saddle": "Si–Cl 2.63 Å", "log10_prefactor": 12.7}, {"step": "SiH3Cl* → SiH3Cl(g)", "rev-vdW-DF2": [1.57, 1.57, 0.6, 3.4, 5.3], "r²SCAN+rVV10": [1.69, 1.69, -0.7, 2.4, 4.5], "optB88-vdW": [1.43, 1.43, 2.0, 4.6, 6.4], "RPBE": [0.9, 0.9, 7.8, 9.3, 10.4], "log10_prefactor": 17.2}]}, "the_precursor_alone": {"about": "One dose and purge of the precursor on the clean face at 400 °C, in rev-vdW-DF2's simulation.", "gases_given_off_less_taken_up_per_nm2": {"MoF5(g)": -12, "MoF4(g)": 6.9, "SiF4(g)": 3.8, "MoF6(g)": 0.14}, "left_on_each_nm2": {"F*": 18}, "one_of_its_routes": "MoF5(g) → MoF4(g) + F*", "steps": [{"step": "MoF5(g) → MoF5*", "values": "as above"}, {"step": "MoF5* → MoF4* + F*", "values": "as above"}, {"step": "MoF4* → MoF4(g)", "rev-vdW-DF2": [3.41, 3.41, -16.4, -10.3, -6.0], "r²SCAN+rVV10": [3.32, 3.32, -15.5, -9.5, -5.3], "optB88-vdW": [3.36, 3.36, -15.9, -9.9, -5.6], "RPBE": [2.08, 2.08, -2.3, 1.4, 4.0], "log10_prefactor": 19.7}]}, "by_thermodynamics": {"about": "Each reactant's most favourable overall reaction by itself or with the film, whatever its rate, among the calculated solids and this network's gases, by rev-vdW-DF2's free energy at 300 °C.", "MoF5": {"reaction": "5/4 Mo3Si(s) + MoF5(g) → 19/4 Mo(s) + 5/4 SiF4(g)", "electronic energy, and free energy at 200, 300 and 400 °C with each gas at 1 bar, in eV": {"rev-vdW-DF2": [-4.02, -3.92, -3.9, -3.89], "r²SCAN+rVV10": [-4.13, -4.03, -4.02, -4.0], "optB88-vdW": [-4.18, -4.08, -4.06, -4.05], "RPBE": [-3.56, -3.46, -3.45, -3.43]}, "agreement": "The functionals agree on the sign at 300 °C, where they differ by up to 0.61 eV, or 16% of its mean size."}, "SiH3Cl": {"reaction": "15/16 Mo3Si(s) + SiH3Cl(g) → 9/16 Mo5Si3(s) + 1/4 SiCl4(g) + 3/2 H2(g)", "electronic energy, and free energy at 200, 300 and 400 °C with each gas at 1 bar, in eV": {"rev-vdW-DF2": [-0.74, -1.08, -1.14, -1.2], "r²SCAN+rVV10": [-0.75, -1.09, -1.15, -1.21], "optB88-vdW": [-0.6, -0.94, -1.0, -1.06], "RPBE": [-0.57, -0.91, -0.97, -1.04]}, "agreement": "The functionals agree on the sign at 300 °C, where they differ by up to 0.18 eV, or 17% of its mean size."}}, "decomposition_in_the_gas": {"method": "Single points in Gaussian bases in our DFT code, on PBE0-D3(BJ) structures, for the single steps that a search with the learned potential OrbMol-v2 found likeliest. Saddles have transition-state theory's rates, and bonds that break without one a ceiling, from rejoining at every collision. The rates are for 10 Pa of the vapour in 100 Pa of N2, and are forward ones alone, so less is lost where the products rejoin. Surfaces, chains and routes of several steps aren't counted, and can be far faster. Against 5 measured rates of silanes' and aluminium alkyls' eliminations at high pressure, the rates were off by a mean factor of 18.1 in ωB97M-V, 19.8 in PBE0-D3(BJ) and 86.0 in r²SCAN-D4. As free-energy barriers, in ωB97M-V, 8 differences between them of over 0.2 eV (0.68 on average) were 29% off, and 100% had the right sign. So ωB97M-V missed our pass mark (tenfold, with differences under 50% off and 85% right in sign). No transition metal's rate was checked, nor the slowing at low pressure. These rates aren't in the simulation.", "MoF5": {"fastest_at_400_°C": "MoF5 → MoF4 + F", "log10 of a ceiling on the calculated channels' forward rate per second at 200, 300 and 400 °C": {"ωB97M-V": [-25.5, -18.1, -12.9], "PBE0-D3(BJ)": [-25.1, -17.8, -12.7], "r²SCAN-D4": [-29.7, -21.5, -15.8], "ωB97M(2)": [-26.7, -18.9, -13.6], "CCSD(T)": [-25.3, -17.9, -12.8]}, "notes_on_the_results": {"doubts": ["The splitting of Mo2F10 or Mo3F15 isn't counted as decomposition. In ωB97M-V, 0.483% of the formula units in 10 Pa are single MoF5 at 100 °C, and 100% at 400 °C. The total lacks their reactions with each other, and the oligomers' own channels."]}}, "SiH3Cl": {"fastest_at_400_°C": "SiH3Cl → SiHCl + H2", "log10 of the calculated channels' forward rate per second at 200, 300 and 400 °C": {"ωB97M-V": [-16.1, -11.2, -7.7], "PBE0-D3(BJ)": [-14.9, -10.2, -6.9], "r²SCAN-D4": [-14.4, -9.8, -6.6], "ωB97M(2)": [-17.2, -12.1, -8.5], "CCSD(T)": [-16.5, -11.5, -8.0]}}}}, "simulated_growth": {"about": "Simulated every 25 °C. Growth is the metal's atoms a nm² in the last cycle, and counts from 0.15. It's unlimited, as in chemical vapour deposition, if it's over 30 or if a dose of the precursor by itself still deposits over a quarter as much after 200 to 1,900 s of it, on the shared steps, which lack any traps or routes that this cycle's add. That deposit may then still be changing, by tenfold or more. What one reactant deposits otherwise is named at about that share, and etching is a net loss of the metal. Such rates assume an endless supply of gas. Self-limited growth needn't be saturated, since the cycle may clear the residues that stop a reactant by itself. A window is where growth is self-limited, the metal's share of the deposit is within 9 at.% of the film's, the precursor doesn't go on depositing with its residues, and no foreign solid is named. One is named only if it's favoured at the end of every dose (in unlimited growth, of the precursor's), among the elements and the incomplete set of compounds, nearly all binary, that were calculated. The face also has to hold over one atom a nm² of each of its foreign elements, even if only in whole ligands, so a solid may be favoured within a window too. Of several, the one that gains most for each of its atoms is named, though another may be more stable. All four functionals put every checked deposition from a halide, a carbonyl or RuO4 too far uphill, by about half of its enthalpy's mean size, so a lack of growth, or etching, may be false even where they agree.", "doubt": "MoF4 leaves as fast as its vapour pressure in the model allows at 100 °C in rev-vdW-DF2; 200 to 250 °C in r²SCAN+rVV10; 150 to 200 °C in optB88-vdW. That rate is an upper bound, and the pressure can be several powers of ten off, so any etching, onset or end of growth there is unsure. In rev-vdW-DF2 at 175 to 400 °C a dose converts or removes nearly all of the main solid in the one layer within reach, so with a deeper reach it might go on. Near or below the simulated amounts of F*, DFT's layers rebuild the face or react, so their saturation is unsure, and a real face may go on reacting.", "rev-vdW-DF2": {"outcomes": {"50 to 75 °C": "no growth of Mo3Si", "100 to 150 °C": "self-limited growth, off the film's composition", "175 to 650 °C": "self-limited growth, off the film's composition; a dose converts or removes nearly all of the main solid within reach, so the amounts may depend on that assumed depth"}, "°C": [100, 150, 200, 250, 300, 350, 400], "Mo in a cycle": [0.33, 6.7, 8.9, 13, 16, 19, 21], "Si in a cycle": [0.66, 13, 18, 26, 33, 38, 42], "Mo from the precursor alone": [0, 0, 0, 0, 0, 0, 0], "still_changing_in_the_last_cycle": "225 °C", "at_75_°C_where_the_cycles_give_no_growth": {"left_on_each_nm2": {"Si*": 18, "MoF*": 5.3, "SiCl*": 0.063}, "most_limiting_step": "MoF* → Mo* + F*, in the dose and purge of SiH3Cl. Its barrier on the bare face is 1.07 eV. Made ten times faster both ways, it raises the growth a few cycles later from 0.031 to 0.3, the most of 16 tried that pile up no residue. Over the last 20 of 200 more cycles the mean growth is 0.3 with that haste, and 0.031 without. It makes a bare adatom, which real growth may not need."}}, "r²SCAN+rVV10": {"outcomes": {"50 to 100 °C": "no growth of Mo3Si", "125 to 175 °C": "self-limited growth, off the film's composition", "200 to 650 °C": "self-limited growth, off the film's composition; a dose converts or removes nearly all of the main solid within reach, so the amounts may depend on that assumed depth"}, "°C": [100, 150, 200, 250, 300, 350, 400], "Mo in a cycle": [0.083, 3.5, 17, 20, 16, 14, 14], "Si in a cycle": [0.17, 7.1, 34, 41, 31, 27, 28], "Mo from the precursor alone": [0, 0.0075, 0, 0, 0, 0, 0], "at_100_°C_where_the_cycles_give_no_growth": {"left_on_each_nm2": {"Si*": 16, "MoF*": 5.3, "SiCl*": 0.68}, "most_limiting_step": "MoF* → Mo* + F*, in the dose and purge of SiH3Cl. Its barrier on the bare face is 1.11 eV. Made ten times faster both ways, it raises the growth a few cycles later from 0.083 to 0.78, the most of 28 tried that pile up no residue. Over the last 20 of 200 more cycles the mean growth is 0.78 with that haste, and 0.083 without. It makes a bare adatom, which real growth may not need."}}, "optB88-vdW": {"outcomes": {"50 °C": "no growth of Mo3Si", "75 to 150 °C": "self-limited growth, off the film's composition", "175 to 650 °C": "self-limited growth, off the film's composition; a dose converts or removes nearly all of the main solid within reach, so the amounts may depend on that assumed depth"}, "°C": [100, 150, 200, 250, 300, 350, 400], "Mo in a cycle": [1.7, 13, 18, 16, 16, 19, 21], "Si in a cycle": [3.4, 26, 37, 31, 32, 38, 41], "Mo from the precursor alone": [0.022, 0.075, 0, 0, 0, 0, 0], "at_50_°C_where_the_cycles_give_no_growth": {"left_on_each_nm2": {"Si*": 17, "MoF*": 5.3, "SiCl*": 0.23}, "most_limiting_step": "MoF* → Mo* + F*, in the dose and purge of SiH3Cl. Its barrier on the bare face is 1.01 eV. Made ten times faster both ways, it raises the growth a few cycles later from 0.015 to 0.15, the most of 18 tried that pile up no residue. Over the last 20 of 200 more cycles the mean growth is 0.15 with that haste, and 0.015 without. It makes a bare adatom, which real growth may not need."}}, "RPBE": {"outcomes": {"50 to 100 °C": "no growth of Mo3Si", "125 to 150 °C": "self-limited growth, off the film's composition", "175 to 425 °C": "self-limited growth, off the film's composition; a dose converts or removes nearly all of the main solid within reach, so the amounts may depend on that assumed depth", "450 to 650 °C": "etching; a dose converts or removes nearly all of the main solid within reach, so the amounts may depend on that assumed depth"}, "°C": [100, 150, 200, 250, 300, 350, 400], "Mo in a cycle": [0.14, 4.7, 4.0, 6.5, 8.5, 10, 8.9], "Si in a cycle": [0.28, 9.4, 7.9, 13, 17, 20, 18], "Mo from the precursor alone": [0, 0, 0, 0, 0, "etches all within reach", "etches all within reach"], "at_100_°C_where_the_cycles_give_no_growth": {"left_on_each_nm2": {"Si*": 12, "MoF*": 5.2}, "most_limiting_step": "MoF* → Mo* + F*, in the dose and purge of SiH3Cl. Its barrier on the bare face is 1.10 eV. Made ten times faster both ways, it raises the growth a few cycles later from 0.14 to 1.3, the most of 20 tried that pile up no residue. Over the last 20 of 200 more cycles the mean growth is 1.3 with that haste, and 0.14 without. It makes a bare adatom, which real growth may not need."}}, "rev-vdW-DF2, if every adsorbate crowds every other": {"50 to 75 °C": "no growth of Mo3Si", "100 to 175 °C": "self-limited growth, off the film's composition", "200 to 500 °C": "self-limited growth, off the film's composition; a dose converts or removes nearly all of the main solid within reach, so the amounts may depend on that assumed depth", "525 to 650 °C": "no growth of Mo3Si"}, "rev-vdW-DF2, if a metal atom can join or leave the film with one halogen, as at a kink": {"50 to 350 °C": "self-limited growth, off the film's composition; a dose converts or removes nearly all of the main solid within reach, so the amounts may depend on that assumed depth", "375 to 650 °C": "etching; a dose converts or removes nearly all of the main solid within reach, so the amounts may depend on that assumed depth"}}, "one_simulated_cycle": {"about": "Cycle 7 of rev-vdW-DF2's simulation at 250 °C, on each nm². Only the largest amounts are given.", "doses": [{"dose": "MoF5", "gases_given_off_less_taken_up": {"MoF5(g)": -61, "MoF4(g)": 48, "SiF4(g)": 19, "SiF2(g)": 9.4, "MoF6(g)": 0.38}, "left_after_its_purge": {"F*": 18}, "change_in_solids": {"Mo(s)": 18, "MoSi2(s)": -5.0}}, {"dose": "SiH3Cl", "gases_given_off_less_taken_up": {"H2(g)": 140, "SiH3Cl(g)": -99, "SiCl2(g)": 19, "SiH2Cl2(g)": 8.1, "SiHCl3(g)": 7.4, "SiHF3(g)": 4.2, "SiCl4(g)": 3.7}, "left_after_its_purge": {"Si*": 18}, "change_in_solids": {"MoSi2(s)": 18, "Mo(s)": -18}}]}, "simulated_window_up_to_400_°C": {"rev-vdW-DF2": "none", "r²SCAN+rVV10": "none", "optB88-vdW": "none", "RPBE": "none", "agreement": "No functional has one.", "rev-vdW-DF2, if every adsorbate crowds every other": "none", "rev-vdW-DF2, if a metal atom can join or leave the film with one halogen, as at a kink": "none", "self-limited growth, without the window's other conditions": {"rev-vdW-DF2": "100 to 400 °C", "r²SCAN+rVV10": "125 to 400 °C", "optB88-vdW": "75 to 400 °C", "RPBE": "125 to 400 °C"}}}